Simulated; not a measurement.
{"film": "amorphous InGaZnO₄ of low density (4.75 g/cm³)", "defect": "one added H", "method": "Plane-wave PAW DFT in VASP 6.6.1, with the potentials In_d, Ga_d_GW, Zn, O and H, at 450 eV, in a periodic amorphous cell of about 72 metal atoms, made self-consistent at the one k-point (¼, ¼, ¼). Each run begins with a rough one in PBEsol, which in a charged cell gives a BRMIX warning, as it starts from neutral atoms. Every run is a single point at a structure that r²SCAN relaxed in our DFT code, in a cell that a learned potential had quenched. A defect's structure is a minimum from a search about one site. It needn't be the lowest there, nor its charge the stable one. The cell has one defect for about 100 O, and a uniform background cancels any charge. Its O are matched to the perfect film's by the least movement, which also names any vacant site, and a distance from the defect is from the nearest of that site and its H. r²SCAN and LAK are meta-GGAs, and HSE06 is a screened hybrid. A quadrupole coupling, as NMR sees it, is C_Q = eQV_zz/h, where V_zz is the largest principal value in size of the electric field gradient at the nucleus, with the atoms at rest and no spin. η is that tensor's asymmetry, from 0 to 1, and near 1 the sign of C_Q means little. Q is 2.85783 for ²H, −25.58 for ¹⁷O, 772 for ¹¹⁵In, 107 for ⁷¹Ga and 122 for ⁶⁷Zn, in mb (Pyykkö, Mol. Phys. 116, 1328, 2018), the last good to 8%. The cores are frozen, so their polarisation is left out. The atoms described are any H, any hydroxyl's O, the nearest metal to any H on metal and, where electrons are trapped, the nearby metal or pair of metals whose spheres gain most s electrons in r²SCAN. Beside an H, those must also match the metals that hold the electrons in our DFT code. If that leaves no O or no metal, the most changed one is added, which is that within 4 Å whose 1s level the defect moves most, up or down. In, Ga and Zn count as bonded to O within 2.65, 2.35 and 2.5 Å, and to H within 2.45, 2.2 and 2.25, and H to O within 1.3.", "film's_making": "The film is modelled by 8 cubic, periodic and stoichiometric cells of 168 atoms, with no surface and no hydrogen of their own. A learned potential cooled each from a melt, at 10 K/ps from 1,900 to 700 K, in a swollen box that it then released, which left it less dense, with wider voids. r²SCAN relaxed the cells to zero pressure, though a cube keeps a shear stress of about 1 GPa, and aged them: it put a vacancy (neutral, and +2) or a proton at each O, or a hydride beside each metal atom, relaxed, undid that and relaxed again, and kept any form that was over 0.04 eV lower with no O–O or metal–metal bond. A wider search can still find lower ones. A sputtered or ALD film isn't made so, and its structure may differ.", "known_errors": "Against PySCF's r²SCAN with all electrons in 11 small molecules, the gradients at In, Ga and Zn were on average 10 to 12% too small with the usual potentials, and 2 to 4% with semicore ones, which free the next s and p shells. With either they were about 4% too small at O, and 3% too large at H. In four cells of amorphous InGaZnO₄, semicore potentials raised In's by 10%, Ga's by 9% and Zn's by 4%. No value here is corrected for that. In five defects' cells with the usual potentials, a cutoff of 600 eV or four k-points moved an element's in r²SCAN by under 1% on average. No larger cell was tried, and no second code has repeated a film.", "lab_check": "Against seven measured couplings of Zn, Ga and O in crystalline oxides and hydroxides, r²SCAN's median miss was 20%, which misses our bar of 15%, LAK's 20% and HSE06's 18%. r²SCAN's were 20 to 26% too small at three Ga, 43% at the one Zn, and up to 17% too large at three O. With semicore potentials, which we tried afterwards, its median miss was 18%. We found none at In or H, or in a film.", "series": "Quadrupole couplings: added H atoms in amorphous InGaZnO₄ of low density (4.75 g/cm³)", "cell": {"name": "cell 1, site 100", "atoms_with_no_defect": "In24 Ga24 Zn24 O96", "side_Å": 13.92, "film's_density_g/cm³": 4.75}, "charge": "+1", "hydrogen_is": "a hydroxyl", "atoms_within_4_Å_of_the_defect_or_described_below,_by_their_numbers_in_this_cell,_xyz_in_Å": "H 168: 0.00 0.00 0.00; O 145: 0.33 0.91 -0.12; O 138: -0.79 -1.38 1.07; Zn 65: -1.57 1.64 0.47; Zn 67: 1.24 -1.88 0.90; O 102: -2.26 0.42 -1.02; In 1: 2.31 1.07 0.73; Zn 56: 0.44 1.76 -1.95; O 153: 1.75 -0.37 2.30; Ga 36: -1.35 -0.22 -2.60; O 156: 2.86 -1.00 -0.14; O 113: -1.32 1.44 2.34; In 16: -2.60 -1.64 -0.19; In 17: -0.13 -0.02 3.12; O 95: 0.29 0.28 -3.19; O 93: -1.50 -2.00 -2.09; O 100: 1.18 -3.12 -0.59; O 120: 1.92 2.83 -1.42; Zn 53: -0.01 -3.15 -2.14; Ga 44: -1.53 -2.61 2.34; O 81: 2.05 2.70 1.90; O 119: -2.06 3.43 -0.01", "nuclei": [{"nucleus": "²H of atom 168", "is": "a hydroxyl's H", "neighbours_(and_how_many_O_each_metal_has)": "nearest O at 0.978 and 1.92 Å; its O has Zn at 2.02 Å (4 O), Zn at 2.12 Å (4 O), In at 2.15 Å (5 O)", "C_Q_MHz": {"r²SCAN": 0.255, "LAK": 0.254, "HSE06": 0.257}, "η": {"r²SCAN": 0.08, "LAK": 0.08, "HSE06": 0.08}}, {"nucleus": "¹⁷O of atom 145", "is": "a hydroxyl's O", "neighbours_(and_how_many_O_each_metal_has)": "Zn at 2.02 Å (4 O), Zn at 2.12 Å (4 O), In at 2.15 Å (5 O); H at 0.978 Å", "from_the_defect_Å": 0.98, "in_the_perfect_film": "Zn at 1.92 Å (4 O), Zn at 1.94 Å (4 O), In at 2.04 Å (5 O)", "moved_from_there_Å": 0.1, "in_the_perfect_film_in_r²SCAN": {"C_Q_MHz": -3.75, "η": 0.76}, "C_Q_MHz": {"r²SCAN": -5.67, "LAK": -5.97, "HSE06": -5.71}, "η": {"r²SCAN": 0.68, "LAK": 0.59, "HSE06": 0.72}}, {"nucleus": "⁶⁷Zn of atom 65", "is": "the most changed metal within 4 Å", "neighbours": "O at 1.89, 1.91, 2.04 and 2.12 Å; nearest metal Ga at 3.05 Å", "from_the_defect_Å": 2.32, "in_the_perfect_film": "O at 1.92, 1.94, 1.96 and 2.10 Å; nearest metal Zn at 2.95 Å", "moved_from_there_Å": 0.27, "in_the_perfect_film_in_r²SCAN": {"C_Q_MHz": 22.8, "η": 0.24}, "C_Q_MHz": {"r²SCAN": 29.0, "LAK": 29.8, "HSE06": 29.7}, "η": {"r²SCAN": 0.47, "LAK": 0.46, "HSE06": 0.49}}], "other_atoms_within_4_Å": {"columns": "the atom (and its neighbours), its distance from the defect in Å, C_Q in MHz in the perfect film in r²SCAN, the same here in r²SCAN, LAK and HSE06, and η here in r²SCAN", "rows": ["O 138 (In2GaZn) 1.92 -2.93 3.31 3.12 3.46 0.63", "Zn 67 (5 O) 2.43 18.7 -16.2 -16.5 -16.4 0.88", "O 102 (In2GaZn) 2.51 -2.25 -2.87 -2.89 -2.85 0.24", "In 1 (5 O) 2.64 257 268 265 282 0.30", "Zn 56 (4 O) 2.66 23.1 -23.6 -23.8 -24.5 0.87", "O 153 (In3Zn) 2.91 -3.07 -3.02 -2.86 -3.19 0.83", "Ga 36 (4 O) 2.94 -21.5 -18.4 -18.4 -19.5 0.72", "O 156 (In2GaZn) 3.04 4.17 3.92 3.64 4.14 0.16", "O 113 (In2Zn) 3.05 4.93 5.21 4.69 5.47 0.10", "In 16 (6 O) 3.09 159 139 137 147 0.68", "In 17 (5 O) 3.12 318 337 332 356 0.27", "O 95 (GaZn2) 3.21 -5.26 -4.87 -4.56 -5.04 0.95", "O 93 (InGaZn2) 3.26 3.28 3.28 3.12 3.39 0.55", "O 100 (InGaZn2) 3.39 -3.10 -2.84 -2.79 -2.88 0.37", "O 120 (InGaZn) 3.70 -2.22 -2.06 -2.04 -2.09 0.60", "Zn 53 (4 O) 3.81 27.7 27.2 27.5 27.7 0.95", "Ga 44 (4 O) 3.82 15.8 17.9 18.0 18.5 0.75", "O 81 (InGaZn) 3.89 -4.97 -5.28 -4.86 -5.54 0.89", "O 119 (InGaZn) 4.00 5.20 5.08 4.49 5.32 0.28"]}, "run_times": ["r²SCAN ground state, with core levels and field gradients, in VASP, 2 runs (168 to 169 atoms): 685 to 833 s each on 16 vCPUs (AMD EPYC).", "LAK ground state, with core levels and field gradients, in VASP (169 atoms): 850 s on 16 vCPUs (AMD EPYC).", "HSE06 ground state, with core levels and field gradients, in VASP (169 atoms): 3,285 s on 16 vCPUs (AMD EPYC)."]}